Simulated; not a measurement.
{"formula": "SrHfSi2O7", "space_group": "P2_1/c", "property": "band gap", "method": {"name": "HSE06, without phonons or spin–orbit coupling, but for the values that name the coupling", "program": "dft"}, "notes": ["The change that spin–orbit coupling makes to the gap is from HSE06 made self-consistent with it."], "structure": {"cell": {"a": 7.765, "b": 8.045, "c": 10.056, "beta": 111.84}, "sites": [["Sr", "4e", 0.2166, 0.0198, 0.2042], ["Hf", "4e", 0.2429, 0.011, 0.7546], ["Si", "4e", 0.1762, 0.712, 0.9598], ["Si", "4e", 0.4349, 0.2476, 0.5426], ["O", "4e", 0.0252, 0.5908, 0.8487], ["O", "4e", 0.134, 0.595, 0.4059], ["O", "4e", 0.1954, 0.7038, 0.1252], ["O", "4e", 0.3093, 0.2283, 0.8755], ["O", "4e", 0.3254, 0.1363, 0.6177], ["O", "4e", 0.3693, 0.6525, 0.939], ["O", "4e", 0.4912, 0.0788, 0.1309]], "relaxed_in": "r²SCAN", "starting_structure": "a calculated one from the Open Quantum Materials Database"}, "values": {"band_gap_eV": 6.85, "gap_type": "direct", "valence_top_at": "Γ", "conduction_bottom_at": "Γ", "least_direct_gap_eV": 6.85, "band_gap_with_spin_orbit_eV": 6.85, "least_direct_gap_with_spin_orbit_eV": 6.85}, "ground_state": {"method": "r²SCAN", "program": "dft", "energy_above_hull_meV_per_atom": 0, "band_gap_eV": 5.77, "band_gap_with_spin_orbit_eV": 5.77, "magnetic_order": "none"}, "notes_on_the_results": {"on_the_method": {"known_error": "In our tests on 19 crystals other than halides to which it gave over 6 eV, HSE06 missed the measured gap, mostly an edge of absorption, by 0.65 eV on average, and was usually too narrow."}}, "run_times": {"this_property": ["HSE06 single point with band energies (44 atoms, 12 k-points, bands at 7 k-points): 46 s on 16 vCPUs (AMD EPYC).", "HSE06 single point (44 atoms, 6 k-points): 20 s on 16 vCPUs (AMD EPYC).", "HSE06+SOC single point (44 atoms, 6 k-points): 81 s on 32 vCPUs (AMD EPYC).", "Together these used 61 vCPU-minutes."]}}